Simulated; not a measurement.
{"formula": "BaTe", "space_group": "Pm-3m", "property": "infrared spectrum", "method": {"name": "r²SCAN+rVV10, from the harmonic vibrations at Γ and the Born charges, with the response to a field in r²SCAN", "program": "dft", "known_error": "In our tests of r²SCAN on 200 measured infrared and Raman lines of 41 crystals, half of the frequencies were within 1.6% and nine in ten within 7%, soft ones worst, but no intensity was compared with a measurement."}, "notes": ["By symmetry, the optical modes are T1u, seen in infrared spectra alone.", "The lines are at their harmonic, transverse frequencies. Stability away from Γ wasn't calculated. Intensities are areas, averaged over directions and for a mole of the formula as it's written. A relative one has the largest as 100. Only the main shares of the kinetic energy are given.", "The values leave out spin–orbit coupling.", "The remaining notes are on the crystal's structure and ground state.", "A real form can lie above another if it is made at high pressure or temperature. DFT can also misrank two forms, as r²SCAN puts rutile above anatase, and hcp Co above bcc.", "Without spin–orbit coupling, a narrow gap in r²SCAN+rVV10 of a compound of Sb, Te, Hg or Tl can be too wide as well as too narrow."], "values": {"infrared_active_lines": 1, "strongest_line_cm-1": 75, "its_intensity_km_per_mol": 387, "total_intensity_km_per_mol": 387, "highest_polar_longitudinal_frequency_cm-1": 133, "lines": [{"frequency_cm-1": 75, "symmetry": "T1u", "relative_intensity": 100, "raman_active": false, "kinetic_energy": "Te 52%, Ba 48%"}]}, "structure": {"cell": {"a": 4.211}, "sites": [["Ba", "1a", 0, 0, 0], ["Te", "1b", 0.5, 0.5, 0.5]], "relaxed_in": "r²SCAN+rVV10", "starting_structure": "a calculated one from the Materials Project"}, "ground_state": {"method": "r²SCAN+rVV10", "program": "dft", "energy_above_hull_meV_per_atom": 140, "magnetic_order": "none"}, "notes_on_the_results": {"notes": ["The Born charges, as means over directions and each element's atoms, are 2.96 for Ba and −2.96 for Te. A flat surface's strongest phonon polariton, at which the permittivity is −1, lies at 128 cm⁻¹.", "The remaining notes are on the crystal's structure and ground state.", "The crystal lies 140 meV per atom above another structure of this formula, a measured one (COD 9008602) in space group Fm-3m."]}, "run_times": {"this_property": ["r²SCAN+rVV10 finite-difference Γ-point phonons with their ground state (2 atoms, 500 k-points): 17 s on 4 vCPUs (AMD EPYC).", "r²SCAN DFPT permittivity and Born charges with their ground state (2 atoms, 500 k-points, further k-points of its own for the field's response): 26 s on 4 vCPUs (AMD EPYC).", "Together these used 2.9 vCPU-minutes."]}}